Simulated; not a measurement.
{"material": "amorphous Hf₆₀Ti₄₀ oxide", "family": "amorphous high-κ oxides", "design": {"base": "Hf", "second": "Ti", "second_percent": 40, "third": null, "third_percent": 0, "fourth": null, "fourth_percent": 0, "nitrogen": 0}, "nominal_atomic_percent": {"Hf": 20.0, "O": 66.67, "Ti": 13.33}, "method": "One cell of this glass, which learned potentials quenched from the melt and DFT then relaxed. One cell's values scatter about the glass's. Springs kept the hot anions from pairing. So fast a quench leaves more disorder than a real glass has, and the composition may really crystallise or unmix. VASP then calculated the cells in r²SCAN+rVV10 at one k-point, without spin. A learned potential proposes how the ions follow a strain or a field, and directions in which it slides are pinned. That can leave one cell's modulus a fifth too high. The moduli are Voigt's averages, an upper bound. Neighbours are counted within 1.32 times the cation's usual distance to its three nearest anions, and their means are over the cations. The mean bond length averages each kind of bond's median. The formation energy is from the elements' crystals and molecules, with no correction. The electrons' responses are plain r²SCAN's. The spectrum is of independent electrons on a finer mesh, with the empty bands raised by HSE06's shift. Tauc's line is fitted where α is 30,000 to 200,000 per cm, and no gap is given where it ends well below the cells' lowest transitions. The index is at 633 nm, from ε∞ in a finite field, with that spectrum's dispersion.", "check_against_measurements": {"summary": "Against measurements on dense films and bulk glasses of oxides and oxynitrides, this method's mean error, and its root-mean-square error in a change, were: density 1% low and 5% (45 cases); Young's modulus 18% low and 21% (29 cases); index 1% high and 3% (34 cases); dielectric constant κ 3% low and 37% (76 cases); Tauc gap 13% low and 23% (31 cases, and 1 with no value). Over amorphous materials of all sorts, they were 1% high and 2% for 50 bond lengths, and 1% high and 13% for 53 coordination numbers. No formation energy or thermal conductivity was compared.", "properties": {"density": {"bar": "met", "least_change_taken_as_resolved": "12%"}, "Young's modulus": {"bar": "missed, with an error in a change of 21% (23% among films), against a bar of 11% and 64% for predicting no change", "least_change_taken_as_resolved": "26%"}, "refractive index": {"bar": "missed, with an error in a change of 4.1% among films, against a bar of 3.5% and 19% for predicting no change", "least_change_taken_as_resolved": "7%"}, "dielectric constant κ": {"bar": "missed, with an error in a change of 37% (45% among films), against a bar of 15% and 90% for predicting no change", "least_change_taken_as_resolved": "57%"}, "Tauc gap": {"bar": "missed, with an error in a change of 23%, against a bar of 9% and 39% for predicting no change", "least_change_taken_as_resolved": "26%"}, "mean bond length": {"bar": "missed, with an error in a change of 2.7% among films, against a bar of 2% and 22% for predicting no change", "least_change_taken_as_resolved": "4%"}, "mean coordination number": {"bar": "missed, with an error in a change of 13% (15% among films), against a bar of 10% and 69% for predicting no change", "least_change_taken_as_resolved": "17%"}}}, "atoms_in_the_cell": {"Hf": 20, "O": 68, "Ti": 14}, "density_g_per_cm3": 7.019, "youngs_modulus_gpa": 104.922, "mean_coordination": 6.0, "mean_bond_length_angstrom": 2.041, "formation_energy_ev_per_atom": -3.535, "static_dielectric_constant": 18.389, "refractive_index": 2.159, "tauc_gap_ev": 4.286, "bulk_modulus_gpa": 113.604, "shear_modulus_gpa": 38.973, "electronic_dielectric_constant": 4.473, "hse06_gap_between_levels_at_gamma_ev": 4.219, "failures": [], "structure_from_the_learned_potential": {"cubic_cell_side_angstrom": 10.817, "positions_angstrom": {"Hf": [[8.769, 9.937, 5.576], [5.094, 5.833, 8.685], [7.251, 0.729, 9.844], [0.585, 6.453, 10.291], [5.769, 0.906, 2.139], [9.812, 4.673, 2.34], [2.251, 0.177, 8.822], [7.593, 6.375, 5.303], [5.129, 8.924, 10.044], [2.448, 3.779, 3.273], [9.434, 3.676, 10.378], [3.209, 3.434, 0.037], [0.522, 7.808, 6.745], [2.566, 1.95, 5.87], [0.766, 1.405, 0.578], [10.166, 1.962, 7.636], [3.687, 7.042, 5.072], [3.824, 6.718, 1.357], [10.614, 4.432, 5.365], [4.921, 4.284, 5.688]], "O": [[4.887, 4.142, 9.897], [7.007, 5.599, 9.82], [9.08, 5.726, 6.664], [1.098, 5.894, 5.998], [1.186, 6.664, 8.367], [2.236, 4.625, 9.491], [6.061, 1.845, 8.594], [6.475, 9.93, 2.764], [7.81, 7.805, 3.933], [3.575, 7.775, 3.196], [5.82, 10.645, 0.262], [6.11, 10.181, 8.479], [6.861, 10.631, 6.175], [8.975, 0.314, 4.006], [2.631, 1.618, 10.181], [3.506, 5.18, 4.398], [2.036, 2.57, 1.656], [1.588, 9.508, 7.432], [0.727, 4.83, 3.384], [8.213, 9.653, 10.272], [10.071, 8.351, 5.181], [5.093, 2.653, 1.117], [9.114, 9.044, 2.109], [5.779, 7.732, 8.38], [10.385, 0.282, 1.756], [0.073, 4.838, 0.604], [10.564, 8.313, 10.645], [6.071, 2.453, 5.975], [0.01, 2.417, 9.729], [3.82, 0.549, 7.089], [4.023, 0.261, 2.76], [3.276, 4.761, 1.617], [2.395, 0.114, 4.885], [8.729, 3.461, 8.422], [1.191, 2.932, 4.836], [6.707, 7.997, 0.641], [4.114, 8.84, 1.057], [3.36, 3.545, 6.942], [7.836, 0.718, 1.237], [6.933, 4.434, 4.666], [4.421, 6.91, 10.259], [4.543, 8.837, 5.977], [5.88, 5.574, 1.407], [3.868, 2.771, 4.461], [2.006, 6.985, 0.709], [2.081, 8.226, 5.421], [9.016, 0.684, 8.862], [0.502, 3.865, 7.295], [0.506, 8.171, 2.78], [8.074, 4.438, 1.115], [9.882, 0.291, 6.549], [7.511, 2.67, 10.489], [9.18, 2.914, 6.024], [3.746, 5.949, 7.106], [9.081, 6.554, 1.765], [7.03, 1.914, 3.343], [9.518, 5.624, 9.514], [7.605, 8.152, 6.445], [1.338, 1.415, 7.431], [5.574, 6.405, 5.251], [9.192, 3.15, 3.599], [3.511, 9.599, 9.283], [9.848, 8.625, 7.947], [6.457, 5.073, 7.31], [1.796, 10.239, 1.394], [9.366, 5.768, 4.17], [10.016, 2.644, 1.352], [0.557, 10.665, 9.882]], "Ti": [[5.69, 1.016, 7.133], [7.431, 6.314, 0.752], [2.866, 9.77, 6.106], [3.181, 9.581, 2.384], [8.992, 1.412, 2.589], [7.511, 9.539, 1.4], [1.961, 4.94, 7.643], [6.263, 3.851, 0.367], [8.236, 5.155, 8.188], [0.147, 9.249, 1.453], [9.533, 7.624, 3.376], [9.787, 9.693, 9.35], [7.673, 2.819, 4.857], [6.122, 8.944, 7.018]]}}, "structure_relaxed_by_dft": {"cubic_cell_side_angstrom": 10.802, "positions_angstrom": {"Hf": [[8.746, 9.909, 5.578], [5.077, 5.83, 8.67], [7.244, 0.724, 9.846], [0.611, 6.438, 10.281], [5.739, 0.906, 2.14], [9.805, 4.645, 2.33], [2.255, 0.18, 8.808], [7.578, 6.351, 5.291], [5.127, 8.904, 10.031], [2.452, 3.762, 3.265], [9.417, 3.672, 10.353], [3.203, 3.435, 0.034], [0.52, 7.816, 6.73], [2.573, 1.966, 5.878], [0.761, 1.403, 0.571], [10.161, 1.97, 7.629], [3.651, 7.007, 5.092], [3.843, 6.702, 1.374], [10.611, 4.435, 5.346], [4.937, 4.27, 5.641]], "O": [[4.87, 4.137, 9.873], [6.988, 5.571, 9.81], [9.088, 5.728, 6.647], [1.131, 5.897, 5.971], [1.162, 6.668, 8.343], [2.229, 4.665, 9.487], [6.031, 1.844, 8.614], [6.463, 9.916, 2.779], [7.801, 7.797, 3.919], [3.571, 7.741, 3.196], [5.807, 10.622, 0.279], [6.115, 10.171, 8.482], [6.856, 10.613, 6.181], [8.95, 0.297, 4.007], [2.624, 1.622, 10.164], [3.494, 5.156, 4.385], [2.024, 2.567, 1.646], [1.579, 9.504, 7.416], [0.726, 4.815, 3.372], [8.197, 9.633, 10.27], [10.047, 8.329, 5.174], [5.079, 2.636, 1.096], [9.11, 9.02, 2.098], [5.798, 7.716, 8.379], [10.364, 0.281, 1.755], [0.073, 4.827, 0.595], [10.564, 8.297, 10.626], [6.075, 2.444, 5.987], [0.011, 2.423, 9.703], [3.81, 0.56, 7.102], [4.009, 0.223, 2.777], [3.275, 4.749, 1.614], [2.376, 0.153, 4.903], [8.713, 3.472, 8.396], [1.205, 2.943, 4.832], [6.696, 7.971, 0.652], [4.114, 8.823, 1.057], [3.389, 3.571, 6.93], [7.805, 0.717, 1.241], [6.938, 4.407, 4.658], [4.416, 6.9, 10.245], [4.526, 8.809, 5.987], [5.868, 5.556, 1.405], [3.884, 2.745, 4.446], [2.017, 6.981, 0.724], [2.06, 8.238, 5.39], [9.003, 0.694, 8.871], [0.512, 3.869, 7.281], [0.517, 8.163, 2.785], [8.051, 4.43, 1.128], [9.845, 0.303, 6.547], [7.506, 2.678, 10.465], [9.187, 2.922, 6.009], [3.725, 5.996, 7.105], [9.081, 6.535, 1.753], [7.011, 1.908, 3.342], [9.5, 5.64, 9.505], [7.582, 8.132, 6.416], [1.336, 1.424, 7.427], [5.554, 6.375, 5.202], [9.189, 3.121, 3.594], [3.507, 9.57, 9.266], [9.824, 8.633, 7.918], [6.459, 5.116, 7.275], [1.789, 10.236, 1.38], [9.344, 5.748, 4.156], [9.986, 2.637, 1.331], [0.552, 10.655, 9.861]], "Ti": [[5.678, 1.012, 7.15], [7.435, 6.296, 0.745], [2.852, 9.758, 6.086], [3.163, 9.538, 2.376], [8.985, 1.4, 2.587], [7.488, 9.514, 1.42], [1.958, 4.963, 7.625], [6.257, 3.847, 0.358], [8.238, 5.172, 8.173], [0.154, 9.233, 1.447], [9.52, 7.609, 3.364], [9.766, 9.686, 9.341], [7.67, 2.786, 4.859], [6.109, 8.928, 7.014]]}}, "run_times": ["melt and quench on the learned potential PET-MAD-S 1.6, 6 runs (99 to 102 atoms): 3,367 to 4,366 s each on 4 vCPUs (Intel Xeon).", "r²SCAN+rVV10 relaxation in VASP, 6 runs (99 to 102 atoms): 346 to 2,647 s each on 16 vCPUs (AMD EPYC, Intel Xeon).", "r²SCAN response to a field in VASP, 4 runs (99 to 102 atoms): 944 to 1,844 s each on 16 vCPUs (AMD EPYC, Intel Xeon).", "r²SCAN+rVV10 force constants in VASP, 4 runs (99 to 102 atoms): 697 to 1,982 s each on 16 vCPUs (AMD EPYC, Intel Xeon).", "r²SCAN+rVV10 elastic constants in VASP, 6 runs (99 to 102 atoms): 1,072 to 3,913 s each on 16 vCPUs (AMD EPYC, Intel Xeon).", "HSE06 levels in VASP, 4 runs (99 to 102 atoms): 209 to 369 s each on 16 vCPUs (AMD EPYC, Intel Xeon).", "r²SCAN optical spectrum in VASP, 4 runs (99 to 102 atoms): 543 to 974 s each on 16 vCPUs (AMD EPYC, Intel Xeon)."]}